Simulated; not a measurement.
{"formula": "Li2PaGeSe4", "space_group": "P2/m", "property": "band gap", "method": {"name": "HSE06, without phonons or spin–orbit coupling", "program": "dft", "known_error": "We have no test on such magnets, and in our tests on four magnetic dioxides of actinides HSE06 missed the measured gap by 0.3 eV on average."}, "notes": ["The least direct gap is taken within one spin.", "HSE06's band edges were sought on its k-mesh, at points where the ground state's bands lie at or near their edges, and where its own levels pointed to a narrower gap. So a place that symmetry doesn't fix is usually taken from those bands, and is only rough.", "HSE06 with spin–orbit coupling isn't set up here for magnets.", "Spin–orbit coupling, which is left out, splits a partly filled f shell, and may change this gap markedly.", "Coordinates of k are in the reciprocal axes of the conventional cell.", "The remaining notes are on the crystal's structure and ground state.", "Few compounds of Pa have been made, so a missing competing phase is likelier than usual.", "A partly filled 5f shell has several states in r²SCAN, and a calculation can end in one that is up to 0.1 eV per atom above the lowest, with another gap and another ranking of the magnetic orders.", "r²SCAN puts the filled 5f levels of protactinium too high and the empty ones too low, which can close a gap, and then makes its magnetic order unreliable.", "r²SCAN can give a metal moments that are too large, or that the real one lacks, and can choose the wrong order."], "caution": "Some of these results are doubtful; see the notes after them.", "values": {"band_gap_eV": 1.29, "gap_type": "between opposite spins", "valence_top_at": "near k = (0.17, 0.14, 0.36)", "conduction_bottom_at": "Γ", "least_direct_gap_eV": 1.52, "least_direct_gap_at": "zone-boundary point k = (0.5, 0, −0.5)", "band_gap_with_spin_orbit_eV": null, "sizes_of_the_largest_moments_within_atomic_spheres_μB": {"Pa": 0.94}}, "structure": {"cell": {"a": 6.829, "b": 3.997, "c": 7.111, "beta": 109.46}, "sites": [["Li", "1a", 0, 0, 0], ["Li", "1f", 0, 0.5, 0.5], ["Pa", "1e", 0.5, 0.5, 0], ["Ge", "1g", 0.5, 0, 0.5], ["Se", "2m", 0.2451, 0, 0.7417], ["Se", "2n", 0.254, 0.5, 0.2471]], "relaxed_in": "r²SCAN", "starting_structure": "a calculated one from the Alexandria database"}, "ground_state": {"method": "r²SCAN", "program": "dft", "energy_above_hull_meV_per_atom": 84, "band_gap_eV": 0.0, "band_gap_with_spin_orbit_eV": 0.0, "magnetic_order": "ferromagnetic", "kind_of_order_is_decided_in_this_method": false}, "notes_on_the_results": {"notes": ["The valence top is in the minority spin, and the conduction bottom in the other.", "HSE06's state is the lower of two that were found with the d or f orbitals filled differently, by 8 meV per atom.", "The structure was relaxed as a metal's, since r²SCAN leaves it no gap.", "The remaining notes are on the crystal's structure and ground state.", "The ground state's moments on protactinium are the spins alone, without the orbital moments that spin–orbit coupling brings. The real moments on protactinium, and their order, may be quite different, or they may vanish.", "The magnetic order is undecided, since the lowest states are too close to rank with confidence.", "The ground state's bands, in r²SCAN, touch or overlap only slightly, and that functional can close a real gap.", "Spin–orbit coupling takes the ground state's density of states at the Fermi level from 0.17 to 0.22 per eV per atom."]}, "run_times": {"this_property": ["HSE06 single point with band energies, 3 runs (8 atoms, 80 k-points, spin-polarised): from 6.4 min (bands at 11 k-points) to 13 min (bands at 7 k-points) on 16 vCPUs (Intel Xeon), summing to 27 min.", "PBEsol+U single point, 2 runs (8 atoms, 18 k-points, spin-polarised): 14 to 15 s each on 4 vCPUs (Intel Xeon).", "PBEsol+U search for the lowest filling of the orbitals (8 atoms, 18 k-points, spin-polarised, light settings): 1.9 min on 4 vCPUs (Intel Xeon).", "Together these used 7.5 vCPU-hours."]}}